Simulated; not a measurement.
{"formula": "Au3F8", "space_group": "P2_1/c", "property": "lattice thermal conductivity", "of": {"temperature_K": 600}, "method": {"name": "the phonons' Boltzmann equation with three-phonon, four-phonon and isotope scattering but none by spins, and wave-like tunnelling between branches, on forces from r²SCAN+rVV10", "program": "The DFT code, phono3py 4.13 and FourPhonon 1.3, with our own scripts for the force constants", "known_error": "In our tests near 300 K, some in PBEsol, crystals that were too anharmonic for this method or had imaginary modes came out at 0.3 to 4 times the measured value."}, "notes": ["Those differ slightly, which adds to the error of any difference between the runs, and can by itself fail a check.", "The forces are those of the ferromagnetic state that was calculated, at 0 K. Heat that the spins carry is left out, and so is their scattering of phonons. That scattering would lower the lattice's part, above all where the spins are disordered. In our test at 300 K, MnF₂, MnO and MnTe, and NiO and Fe₂O₃ with a U, came out at 0.7 to 1.4 times their measured conductivities, but Cr₂O₃ at 3.4 times.", "An element's sites are numbered in the order in which the structure lists them.", "Wavevectors q are in the reciprocal axes of the conventional cell.", "The values leave out spin–orbit coupling.", "The remaining notes are on the crystal's structure and ground state.", "Without a U, the gap in r²SCAN+rVV10 of a compound with moments on an open d shell can be several times too narrow.", "r²SCAN+rVV10 can choose the wrong magnetic order, or give one to a crystal that really has none."], "caution": "Some of these results are doubtful; see the notes after them.", "values": {"conductivity_W_per_m_K": null}, "structure": {"cell": {"a": 5.117, "b": 10.645, "c": 7.63, "beta": 132.19}, "sites": [["Au", "2a", 0, 0, 0], ["Au", "4e", 0.1346, 0.1805, 0.4523], ["F", "4e", 0.0545, 0.6553, 0.7052], ["F", "4e", 0.1832, 0.5976, 0.3599], ["F", "4e", 0.3384, 0.0223, 0.6067], ["F", "4e", 0.4178, 0.2306, 0.2468]], "relaxed_in": "r²SCAN+rVV10", "starting_structure": "a measured one from the Crystallography Open Database"}, "ground_state": {"method": "r²SCAN+rVV10", "program": "dft", "energy_above_hull_meV_per_atom": 0, "magnetic_order": "ferromagnetic", "kind_of_order_is_decided_in_this_method": false}, "notes_on_the_results": {"notes": ["The conductivity isn't settled, since at 600 K the calculated widths of its phonons are on average 8.3% of their frequencies, and we trust this perturbation theory only up to 8%. Without four-phonon scattering, whose calculated rates are unsure once they are so high, the mean width would be 5.3%. The fitted force constants give no imaginary phonon.", "Much of the heat would pass by tunnelling between modes, which this method overestimates in a crystal of weakly bound layers, chains or molecules. The solution itself came to 0.90 W/(m K), as a mean over directions. That and the figures below may be far off, and count as no values. In our tests, crystals that were too anharmonic mostly came out at 0.4 to 0.9 times their measured conductivities, but CuI at 4 times. The force constants were fitted to the forces in 70 randomly displaced supercells, with Born charges found by perturbation theory with PBEsol+U, on the crystal as relaxed in that, with a U of 2.5 eV on Au.", "By direction, the solution came to 0.58 W/(m K) along a, 1.26 along b and 0.82 along c, and its principal values are 0.55, 0.88 and 1.26. The lowest lies 16° from a. The lowest isn't settled, since much of it is tunnelling between modes, which this method overestimates across weakly bound layers or chains.", "The heat capacity is 2.82 MJ/(m³ K). In displacements as large as classical thermal motion's, the cubic forces are 26% of the harmonic ones. The strongest bonds set that figure, which says little of a loosely held atom. Over all the modes, most of which carry little heat, the phonons' widths are on average 8.3% of their frequencies, and would be 5.3% without four-phonon scattering. Four-phonon collisions make 25% of the scattering of those that carry the heat.", "Half of the heat is carried by phonons below 30 cm⁻¹, and nine tenths below 99, in a spectrum that reaches 620 and whose widest gap runs from 370 to 488. Half is carried by free paths of over 6.1 nm, in modes that hold 1.2% of the heat capacity. Half is carried by phonons that are faster than 1.4 km/s, and half by those that live longer than 4.1 ps. These medians follow whichever modes still carry the heat, so more scattering can raise them.", "By frequency, in steps of 20 cm⁻¹ from zero, the shares of the heat are 27, 40, 17, 4, 2, 1, 2, 1, 1 and 1%, with 4% above 200. By branch, counted from the lowest at each wavevector, the first 6 carry 23, 25, 19, 6, 6 and 2%, and the other 60 together 18%.", "These are the 8 modes with the largest shares of the heat on this mesh of 315 wavevectors, each with its number of equivalent wavevectors, its frequency, speed and lifetime, and their joint share: branch 3 at q = (0, 1/5, 0), ×2, 19 cm⁻¹, 2.8 km/s, 14 ps, 2.4%; branch 2 at q = (0, 1/5, 0), ×2, 11 cm⁻¹, 1.7 km/s, 34 ps, 2.3%; branch 3 at q = (1/9, 1/5, −5/63), ×4, 24 cm⁻¹, 2.5 km/s, 6.8 ps, 2.0%; branch 2 at q = (0, 0, 1/7), ×2, 14 cm⁻¹, 1.7 km/s, 18 ps, 1.6%; branch 1 at q = (0, 0, 1/7), ×2, 12 cm⁻¹, 1.6 km/s, 19 ps, 1.6%; branch 3 at q = (0, 1/5, 1/7), ×4, 27 cm⁻¹, 2.3 km/s, 5.9 ps, 1.6%; branch 2 at q = (0, 1/5, 1/7), ×4, 16 cm⁻¹, 1.8 km/s, 10 ps, 1.6%; branch 2 at q = (1/9, 1/5, −5/63), ×4, 16 cm⁻¹, 1.6 km/s, 11 ps, 1.4%. The modes nearest Γ also stand for the longer waves that the mesh misses, so their shares, and those of the lowest frequencies, depend on the mesh. The four-phonon rates are sampled at random, so the lifetime and share of a mode that is scattered mostly that way can be far off.", "It would be 25% higher without four-phonon scattering, the same with one isotope of each element, and the same by relaxation times. Tunnelling between modes gives 38% of it, or 0.34 W/(m K), which is left out of the shares of the heat above. Our own correction for the longest sound waves, which phono3py's mesh samples poorly, gives 8% of the conductivity. In grains of 100 nm, whose walls scatter every phonon, it is 0.84 W/(m K), or 93% as much. Of the heat in those grains, tunnelling aside, half is carried below 32 cm⁻¹ and nine tenths below 118, and the lowest three branches carry 64%. Tunnelling isn't calculated again for the mean values without four-phonon scattering, with one isotope of each element and in grains, but is held at 0.34 W/(m K).", "By the fitted force constants, the lowest optical mode at Γ is 39 cm⁻¹, with 72% of its kinetic energy on Au (72% on Au2) and 28% on F (12% on F1 and 11% on F4); and the lowest mode of the waves that double the cell, at q = (0, 1/2, 0), is 20 cm⁻¹, with 78% of its kinetic energy on Au (53% on Au2 and 25% on Au1) and 22% on F. Under 40 cm⁻¹ the fit can be off by tens of cm⁻¹, and can hide a weak instability.", "At 600 K its phonons are strongly damped. Heat then also shifts their frequencies, which is left out, and can change the value by a third or more.", "A separate calculation of its harmonic spectrum, by frozen waves, found no imaginary mode at its own wavevectors.", "The remaining notes are on the crystal's structure and ground state.", "The magnetic order is undecided, since the lowest states are too close to rank with confidence.", "The gap depends on the order: in r²SCAN+rVV10 and on the same k-points, another state, with opposed spins and no net moment, has a gap that is 0.07 eV wider."]}, "run_times": {"this_property": ["Drawing of randomly displaced supercells: 2 s on 4 vCPUs (Intel Xeon).", "r²SCAN+rVV10 single point, 65 runs (spin-polarised): from 40 s (66 atoms, 8 k-points) to 2.5 min (110 atoms, 12 k-points) on 16 vCPUs (AMD EPYC), summing to 83 min.", "r²SCAN+rVV10 single point, 9 runs (spin-polarised): from 2.5 min (66 atoms, 12 k-points) to 9.0 min (110 atoms, 8 k-points) on 16 vCPUs (AMD EPYC), summing to 48 min.", "PBEsol+U single point, 4 runs (22 atoms, spin-polarised): from 9 s (16 k-points, light settings) to 19 s (36 k-points) on 4 vCPUs (AMD EPYC), summing to 56 s.", "PBEsol+U search for the lowest filling of the orbitals, 2 runs (22 atoms, 8 k-points, spin-polarised, light settings): 8 to 54 s each on 4 vCPUs (AMD EPYC).", "PBEsol+U relaxation, 3 runs (22 atoms, spin-polarised): from 12 s (36 k-points, 2 steps) to 51 s (36 k-points, 17 steps) on 16 vCPUs (AMD EPYC), summing to 90 s.", "PBEsol+U single point with band energies, 2 runs (22 atoms, 128 k-points, spin-polarised): 22 s (bands at 37 k-points) and 39 s (bands at 100 k-points) on 16 vCPUs (AMD EPYC).", "PBEsol+U DFPT permittivity and Born charges with their ground state (22 atoms, 48 k-points, 192-point k-mesh for the field's response in a reduced basis, spin-polarised): 6.1 min on 16 vCPUs (AMD EPYC).", "phono3py and FourPhonon, phonon Boltzmann transport with three-phonon scattering and randomly sampled four-phonon processes, after a fit of force constants to given forces (22 atoms, 315 three-phonon q-points): 7.6 min on 16 vCPUs (Intel Xeon).", "Together these used 39 vCPU-hours."]}}